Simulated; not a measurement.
{"formula": "SrPbO3", "space_group": "Pnma", "property": "the gap and the moments in HISS, a hybrid with two range separations", "method": {"name": "a middle-range hybrid, starting from the crystal as relaxed in r²SCAN", "program": "dft", "run_in": "HISS", "in_general": "HISS has exact exchange only at middle range (Lucero et al., 2012). Spin–orbit coupling and zero-point motion are left out. Allowing for those, in our tests it usually beat HSE06 in main-group semiconductors above 1.5 eV (tetrahedral ones mostly within 0.3), copper and silver halides, and wide-gap ionic crystals, though there it stays too narrow. Narrower gaps were too wide, and transition-metal oxides' by up to 3 eV. The DFT code gives the levels and the moments, and our own scripts find the band edges among them.", "caveats": ["The authors of HISS fitted its three parameters partly to the band gaps of a small set of solids, and this crystal may have been among them."]}, "notes": ["The DFT code calculated the crystal as relaxed in r²SCAN, with no atom moved, in HISS, which has exact exchange only at middle range, on PBE: at most 36%, where two electrons are 0.8 Å apart, and none where they meet or are far apart."], "structure": {"cell": {"a": 6.013, "b": 8.355, "c": 5.876}, "sites": [["Sr", "4c", 0.0491, 0.25, 0.4875], ["Pb", "4a", 0, 0, 0], ["O", "4c", 0.4639, 0.25, 0.597], ["O", "8d", 0.2045, 0.5511, 0.7016]], "relaxed_in": "r²SCAN", "starting_structure": "a measured one from the Crystallography Open Database"}, "values": {"band_gap_by_HISS_in_eV": 1.7, "excess_of_the_least_direct_gap_over_the_band_gap_by_HISS_in_eV": 0}, "notes_on_the_results": {"notes": ["Band gap (HISS): 1.70 eV, direct, at Γ. r²SCAN's own gap is 1.00 eV, and direct."]}, "run_times": {"this_calculation": ["HISS single point with band energies (20 atoms, 64 k-points, bands at 2 k-points): 3.6 min on 16 vCPUs (Intel Xeon)."]}}